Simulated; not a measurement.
{"formula": "Pr2Re3Si5", "space_group": "P4/mnc", "property": "Bader charges", "method": {"name": "r²SCAN, with Bader's analysis of the density", "program": "our DFT code", "known_error": "In our tests on ten compounds of lanthanides with 4f in the core, our DFT code's charge on the lanthanide was 0.03 to 0.08 e higher than VASP's, and no other element's differed by more."}, "notes": ["Sites are numbered by element in the order of the structure's list, and are given only where an element's atoms differ by 0.05 e or more.", "A Bader charge is not an oxidation state: in a salt it's usually smaller, and in an alloy it also counts how the atoms share the space.", "Our own script averages the atoms' charges, and gives any maximum of the density on a bond between two like atoms of a non-metal or metalloid to those atoms.", "Electrons between the atoms, as in an electride, count as an atom's unless the density has a maximum there.", "The values leave out spin–orbit coupling.", "The remaining notes are on the crystal's structure and ground state.", "Pr is calculated as trivalent, with its 4f electrons held in the core, so their moment and levels are left out. Its PAW file is pslibrary's, regenerated with an added f projector that was set by agreement with VASP.", "The ground state's values with spin–orbit coupling are our DFT code's without it, plus the changes that VASP finds in r²SCAN, since our DFT code can't add it with our PAW files that hold 4f electrons in the core."], "structure": {"cell": {"a": 11.006, "c": 5.772}, "sites": [["Pr", "8h", 0.0773, 0.2361, 0], ["Re", "4d", 0, 0.5, 0.25], ["Re", "8h", 0.3508, 0.6262, 0], ["Si", "4e", 0, 0, 0.2742], ["Si", "8g", 0.171, 0.671, 0.25], ["Si", "8h", 0.1826, 0.4784, 0]], "relaxed_in": "r²SCAN", "starting_structure": "a calculated one from the Materials Project"}, "values": {"mean_charges_e": {"Pr": 1.49, "Re": -0.75, "Si": -0.15}, "charges_of_unlike_sites_e": {"Si1": -0.38, "Si2": -0.17, "Si3": -0.01}, "mean_basin_volumes_Å3": {"Pr": 19.1, "Re": 19.8, "Si": 15.4}}, "ground_state": {"method": "r²SCAN", "program": "our DFT code", "energy_above_hull_meV_per_atom": 3, "magnetic_order_without_4f_moments": "none"}, "run_times": {"this_property": ["Our DFT code, r²SCAN single point with Bader charges (40 atoms, 160 k-points): 92 s on 16 vCPUs (AMD EPYC)."]}}